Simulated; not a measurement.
{"formula": "Sc4ZrRh5", "space_group": "P4/mmm", "property": "relaxed structure and formation energy", "method": {"name": "r²SCAN", "program": "dft", "known_error": "On alloys and other crystals with few anions or none in our tests, it missed measured formation enthalpies by 0.05 eV per atom and volumes by 1.5% on average. Its competing phases and elements may have used any of our builds. Put on one zero, their energies agreed within 0.13 meV per atom in nine of ten, but about one magnetic run in fifty ended in another state."}, "notes": ["A learned potential took the relaxation's first steps, and DFT finished it. No distortion of lower symmetry was looked for, except any that an order of spins or orbitals brings, so the crystal may be unstable against one.", "The hull is built from a list of measured and predicted phases of these elements, in the same method. Most of those were relaxed by a learned potential and then loosely by DFT, which in a few left the potential's cell as it was.", "In our tests the cohesive energies of 22 transition metals missed by 0.4 eV per atom on average, and a compound carries its elements' errors in proportion.", "The states at the Fermi level are averaged over about 0.1 eV.", "A label such as Sc1 counts that element's sites, in the structure's order.", "The formation energy is relative to hcp Sc (ferromagnetic in r²SCAN, unlike the real metal; the moments lower that metal by about 40 meV per Sc atom), ω-Zr (lower in r²SCAN than its usual form) and fcc Rh.", "Our list of phases has no other structure of this formula, so none was compared."], "values": {"formation_energy_eV_per_atom": -1.018, "energy_above_hull_meV_per_atom": 16, "cohesive_energy_eV_per_atom": 5.92, "band_gap_eV": 0.0, "states_at_fermi_level_per_eV_per_atom": 0.51, "unenhanced_sommerfeld_coefficient_mJ_per_K2_per_mol_of_atoms": 1.2, "density_g_per_cm3": 7.76, "volume_Å3_per_atom": 16.82, "magnetic_order": "none", "dimensions_of_bonding": 3, "is_polar": false, "nearest_neighbours_Å": {"Sc–Rh": 2.77, "Zr–Rh": 2.8}, "neighbours": {"Sc1": "8 Rh (4 at 2.77 and 4 at 2.83 Å), 5 Sc (1 at 3.20 and 4 at 3.22 Å) and 1 Zr at 3.30 Å", "Sc2": "8 Rh (4 at 2.79 and 4 at 2.80 Å) and 6 Sc (1 at 3.20, 1 at 3.21 and 4 at 3.22 Å)", "Zr": "8 Rh at 2.80 Å, 4 Zr at 3.22 Å and 2 Sc at 3.30 Å", "Rh1": "8 Sc at 2.79 Å and 6 Rh (4 at 3.22 and 2 at 3.23 Å)", "Rh2": "4 Zr at 2.80 Å, 4 Sc at 2.83 Å and 6 Rh (4 at 3.22 and 2 at 3.25 Å)", "Rh3": "8 Sc (4 at 2.77 and 4 at 2.80 Å) and 6 Rh (4 at 3.22, 1 at 3.23 and 1 at 3.25 Å)"}, "lowest_mixture_of_other_formulas": [{"formula": "ScRh", "space_group": "Pm-3m", "share_of_atoms": 0.8, "formation_energy_eV_per_atom": -1.075, "structure_is_from": "the Materials Project"}, {"formula": "ZrRh", "space_group": "Pnma", "share_of_atoms": 0.2, "formation_energy_eV_per_atom": -0.871, "structure_is_from": "the Materials Project"}], "energy_above_that_mixture_meV_per_atom": 16}, "structure": {"cell": {"a": 3.221, "c": 16.212}, "sites": [["Sc", "2g", 0, 0, 0.2036], ["Sc", "2g", 0, 0, 0.4011], ["Zr", "1a", 0, 0, 0], ["Rh", "1d", 0.5, 0.5, 0.5], ["Rh", "2h", 0.5, 0.5, 0.1002], ["Rh", "2h", 0.5, 0.5, 0.3009]], "relaxed_in": "r²SCAN", "before_relaxation": {"source": "a calculated one from the Alexandria database", "space_group": "P4/mmm", "cell": {"a": 3.207, "c": 16.611}, "sites": [["Sc", "2g", 0, 0, 0.2036], ["Sc", "2g", 0, 0, 0.4011], ["Zr", "1a", 0, 0, 0], ["Rh", "1d", 0.5, 0.5, 0.5], ["Rh", "2h", 0.5, 0.5, 0.1025], ["Rh", "2h", 0.5, 0.5, 0.3019]]}}, "notes_on_the_results": {"notes": ["No lower state came from starting with parallel or opposed spins."]}, "run_times": {"relaxation_and_ground_state": ["The learned potential PET-MAD, first guess at the structure, which DFT may not use (10 atoms): 11 s on 4 vCPUs (Intel Xeon).", "r²SCAN single point, 9 runs (10 atoms): from 10 s (256 k-points, light settings) to 29 s (256 k-points, spin-polarised, light settings) on 4 vCPUs (AMD EPYC), summing to 3.0 min.", "r²SCAN single point, 2 runs (20 atoms, 128 k-points, spin-polarised, light settings): 8 to 16 s each on 16 vCPUs (AMD EPYC).", "r²SCAN relaxation (10 atoms, 256 k-points, 5 steps): 10 s on 16 vCPUs (AMD EPYC).", "r²SCAN single point with band energies (10 atoms, 288 k-points, bands at 145 k-points): 9 s on 16 vCPUs (AMD EPYC).", "Together these used 24 vCPU-minutes."]}}